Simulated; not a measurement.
{"material": "amorphous Nb₆₆Ti₂₁Ta₁₃ oxide", "nominal_atomic_percent": {"Nb": 19.44, "O": 70.54, "Ta": 3.83, "Ti": 6.19}, "how_its_cells_were_made": "The learned potential PET-MAD-S 1.6 cooled 6 melts of about 101 atoms (starting temperature 3300 to 3700 K) at 74 to 81 K/ps, with its pressure corrected to DFT's, to 45% of their starting temperature, and then to 300 K in a few ps. VASP, in r²SCAN+rVV10 without spin, then relaxed each glass's atoms and volume at 0 K. Springs kept the hot anions from pairing. So fast a quench leaves more disorder than a real glass has, and the composition may really crystallise or unmix.", "cell": "Number 4 of 6. One cell's values scatter about the glass's.", "atoms_in_the_cell": {"Nb": 20, "O": 72, "Ta": 4, "Ti": 6}, "structure": {"method": "A learned potential's quench, last relaxed in r²SCAN+rVV10 by our DFT code.", "cubic_cell_side_angstrom": 11.114, "positions_angstrom": {"Nb": [[5.36, 2.08, 0.58], [2.54, 0.81, 10.49], [9.32, 6.36, 3.17], [3.87, 7.24, 8.97], [7.55, 6.61, 6.36], [10.63, 0.34, 1.4], [1.09, 5.57, 0.68], [6.59, 4.97, 1.39], [3.45, 4.27, 2.7], [1.25, 6.44, 3.96], [9.89, 8.23, 0.7], [6.34, 9.14, 8.48], [9.61, 3.37, 10.81], [9.56, 9.27, 4.2], [4.04, 2.41, 6.03], [8.21, 0.49, 10.3], [7.95, 2.19, 2.65], [0.95, 8.1, 6.78], [6.6, 0.17, 5.28], [6.3, 3.33, 8.9]], "O": [[3.67, 3.22, 4.38], [10.06, 6.32, 1.39], [5.62, 7.13, 6.42], [7.88, 9.82, 4.8], [7.65, 7.77, 8.06], [0.47, 7.53, 11.07], [3.68, 5.34, 8.92], [2.12, 2.66, 9.87], [4.39, 9.28, 8.38], [8.33, 3.21, 4.1], [1.92, 10.12, 10.53], [5.99, 2.26, 5.15], [10.9, 1.0, 6.42], [8.89, 7.88, 10.35], [1.89, 10.76, 4.09], [4.03, 0.61, 0.42], [6.62, 10.03, 6.92], [3.16, 9.44, 1.94], [8.87, 8.35, 2.4], [1.58, 4.74, 2.93], [7.86, 2.39, 10.02], [4.93, 5.4, 2.26], [10.83, 7.73, 3.67], [2.88, 7.4, 7.22], [9.95, 1.41, 10.89], [0.01, 3.92, 0.6], [6.76, 5.19, 8.78], [8.53, 7.29, 4.92], [6.87, 10.24, 9.88], [3.19, 5.87, 4.54], [2.8, 4.99, 0.83], [5.62, 7.45, 9.44], [3.04, 7.67, 10.55], [2.22, 8.17, 4.61], [10.19, 2.8, 8.77], [10.19, 10.69, 3.28], [7.23, 6.13, 0.1], [5.21, 3.34, 7.41], [7.6, 5.62, 2.88], [9.78, 1.8, 2.23], [4.95, 11.01, 4.02], [7.67, 2.83, 7.67], [8.09, 1.13, 5.99], [2.81, 3.36, 7.11], [8.89, 0.36, 8.59], [0.7, 4.66, 7.63], [3.8, 2.79, 1.66], [4.71, 8.15, 3.81], [6.24, 3.09, 2.2], [2.67, 0.99, 6.09], [10.84, 9.4, 5.68], [1.76, 9.98, 7.07], [10.54, 5.28, 3.91], [1.71, 7.11, 2.04], [8.97, 5.92, 7.42], [9.25, 10.33, 0.4], [0.68, 6.5, 5.79], [0.11, 7.85, 8.24], [1.16, 0.97, 0.92], [6.96, 1.05, 0.84], [9.33, 4.97, 9.72], [9.57, 3.39, 6.37], [7.34, 0.71, 3.49], [5.28, 1.91, 9.77], [7.05, 4.95, 5.77], [3.95, 9.43, 5.8], [3.13, 0.49, 8.76], [5.02, 0.69, 6.64], [0.26, 9.52, 1.37], [1.23, 5.39, 9.96], [5.78, 3.9, 10.97], [8.37, 3.77, 1.06]], "Ta": [[3.54, 9.82, 3.8], [1.94, 8.7, 0.71], [2.16, 4.16, 8.73], [4.02, 7.41, 5.35]], "Ti": [[3.61, 10.67, 7.23], [7.49, 3.14, 5.77], [10.06, 4.42, 7.78], [1.09, 11.06, 5.73], [8.0, 6.35, 9.49], [9.48, 1.67, 7.31]]}}, "density": {"method": "The volume that VASP's r²SCAN+rVV10 gave after the learned potential's quench.", "known_error": "It was 4% from the measured density (root mean square) in 45 oxide glasses and dense films.", "g_per_cm3": 4.86}, "thermal_conductivity": {"method": "Calculated by the harmonic theory of Allen and Feldman, in r²SCAN+rVV10 without spin, by our plane-wave PAW DFT code. That relaxed the cell's atoms again at its volume, to 0.003 eV/Å, and found its force constants by perturbation theory, at 500 eV and Γ. They were interpolated to 4×4×4 wavevectors, with the long-ranged forces of the Born charges. A mode's diffusivity sums its couplings to the others by the heat flux, and we gave that sum's delta function a Gaussian's standard deviation of 1.1 meV, which is four spacings of the lower half of the modes. The modes have Bose–Einstein statistics, and the structure is frozen at every temperature. Anharmonicity, the long free paths of sound waves, any electrons' heat and a film's interfaces are left out.", "known_error": "It usually reads low, and it failed its check on films. For about 55 bulk oxide glasses at room temperature, it gave a median 0.8 of the measured value, and 0.65 to 1.1 for eight in ten. About a quarter of those were measured as diffusivities, which we multiplied by our own heat capacities. For 19 oxide and nitride films the median was 0.8 too, but that range was 0.5 to 1.6, and it predicted the changes between one laboratory's films no better than assuming none. In–Zn and In–Ga–Zn oxides read 0.45 to 0.75, and no oxide of Hf or Zr could be checked. Other temperatures are nearly unchecked, and the cold values can be much lower still, as Si₃N₄'s was at 100 K.", "cautions": ["Some of these results are doubtful; see the notes after them."], "at_300_k_w_per_m_k": 0.804, "along_x_y_and_z_at_300_k_w_per_m_k": [0.78, 0.797, 0.835], "by_temperature_w_per_m_k": {"100 K": 0.394, "150 K": 0.549, "200 K": 0.661, "250 K": 0.743, "300 K": 0.804, "400 K": 0.882, "500 K": 0.927, "600 K": 0.955}, "notes_on_the_results": {"cautions": ["In this cell, some interpolated modes away from Γ are imaginary, and are left out."]}}, "dielectric_response": {"method": "Perturbation theory in r²SCAN+rVV10 by our DFT code, on a shifted 2×2×2 mesh, with the ions' part from the harmonic modes at Γ. One soft mode can dominate that part in a cell.", "known_error": "These weren't themselves checked against measurements. In 356 oxide cells both constants were a median 2% above those of a method in VASP, whose static constant erred by about 25% against measured oxides. That one was 1.6 to 1.8 times too high for five of nine films with much La or Zr, and only 0.4 to 0.6 of the four highest measured constants, those of Nb₂O₅, SrTa₂O₆, LaLuO₃ and a bismuth borate.", "electronic_dielectric_constant": 4.88, "static_dielectric_constant": 26.4, "mean_born_charges_e": {"Nb": 6.31, "O": -2.56, "Ta": 6.41, "Ti": 5.47}}, "run_times": ["r²SCAN+rVV10 relaxation, perturbation theory with a field and Allen–Feldman sums in our DFT code (102 atoms): 538 s on 16 vCPUs (AMD EPYC)."]}